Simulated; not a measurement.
{"formula": "YNbFe4", "space_group": "F-43m", "property": "band gap", "method": {"name": "HSE06, without phonons or spin–orbit coupling", "program": "dft", "known_error": "In our tests HSE06 closed several narrow gaps, of up to 0.3 eV, and an optical one of 0.75 eV. A zero can also be false where the real crystal has a lower symmetry."}, "notes": ["The remaining notes are on the crystal's structure and ground state.", "r²SCAN puts the magnetic metals Cr, Fe and Co too low in energy beside many of their compounds, so one that has been made can seem unstable, most of all where that element is among its competing phases.", "r²SCAN can give a metal moments that are too large, or that the real one lacks, and can choose the wrong order."], "structure": {"cell": {"a": 7.137}, "sites": [["Y", "4a", 0, 0, 0], ["Nb", "4c", 0.25, 0.25, 0.25], ["Fe", "16e", 0.6248, 0.6248, 0.6248]], "relaxed_in": "r²SCAN", "starting_structure": "a calculated one from the Alexandria database"}, "values": {"band_gap_eV": 0.0}, "ground_state": {"method": "r²SCAN", "program": "dft", "energy_above_hull_meV_per_atom": 77, "band_gap_eV": 0.0, "magnetic_order": "ferrimagnetic"}, "notes_on_the_results": {"notes": ["Neither spin has a gap at the Fermi level in HSE06."]}, "run_times": {"this_property": ["HSE06 single point with band energies (6 atoms, 6×6×6 k-mesh, bands at 7 k-points, spin-polarised): 56 s on 16 vCPUs (AMD EPYC).", "HSE06 single point (6 atoms, 6×6×6 k-mesh, spin-polarised): 34 s on 16 vCPUs (AMD EPYC).", "Together these used 24 vCPU-minutes."]}}